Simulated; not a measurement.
{"formula": "ScAu8Ga2", "space_group": "P-1", "property": "Bader charges", "method": {"name": "r²SCAN, with Bader's analysis of the density", "program": "our DFT code", "known_error": "In our tests on over 100 crystals, our DFT code's and VASP's mean charges of an element differed by 0.01 e in the median, and by about 0.3 e at most, in perchlorates, where our DFT code's match a calculation with all the electrons."}, "notes": ["Sites are numbered by element in the order of the structure's list, and are given only where an element's atoms differ by 0.05 e or more.", "A Bader charge is not an oxidation state: in a salt it's usually smaller, and in an alloy it also counts how the atoms share the space.", "Our own script averages the atoms' charges, and gives any maximum of the density on a bond between two like atoms of a non-metal or metalloid to those atoms.", "Electrons between the atoms, as in an electride, count as an atom's unless the density has a maximum there.", "The values leave out spin–orbit coupling."], "structure": {"cell": {"a": 5.076, "b": 5.149, "c": 7.64, "alpha": 78.46, "beta": 83.46, "gamma": 78.9}, "sites": [["Sc", "1a", 0, 0, 0], ["Au", "2i", 0.0716, 0.4298, 0.1889], ["Au", "2i", 0.1545, 0.8552, 0.3688], ["Au", "2i", 0.3966, 0.8315, 0.7046], ["Au", "2i", 0.4616, 0.2742, 0.9191], ["Ga", "2i", 0.2903, 0.3592, 0.5793]], "relaxed_in": "r²SCAN", "starting_structure": "a calculated one from the Alexandria database"}, "values": {"mean_charges_e": {"Sc": 1.72, "Au": -0.38, "Ga": 0.68}, "charges_of_unlike_sites_e": {"Au1": -0.4, "Au2": -0.43, "Au3": -0.35, "Au4": -0.36}, "mean_basin_volumes_Å3": {"Sc": 10.3, "Au": 19.5, "Ga": 12.6}}, "ground_state": {"method": "r²SCAN", "program": "our DFT code", "energy_above_hull_meV_per_atom": 58, "magnetic_order": "none"}, "run_times": {"this_property": ["Our DFT code, r²SCAN single point with Bader charges (11 atoms, 500 k-points): 40 s on 16 vCPUs (Intel Xeon)."]}}